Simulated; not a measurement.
{"formula": "La2MgNi", "space_group": "P4/mmm", "property": "orbital make-up of the electronic states", "method": {"name": "r²SCAN, with Löwdin's projections of the states", "program": "our DFT code", "known_error": "In our tests on 61 crystals, our DFT code and VASP agreed within 0.05 eV on a centre and 1 point on a share nine times in ten, but another choice of orbitals often changes a share by 10 to 60% of itself, and typically moves a centre by 0.1 eV, or by 0.3 for an early metal's d and 0.7 for a metal's p."}, "notes": ["Our DFT code projects the states on free atoms' orbitals, made orthogonal by Löwdin's method, and our own script averages over energy, so counts and shares are approximate.", "A shell's centre is the mean energy of the middle 80% of its filled states, over all its element's atoms, and its marks are the means around their 10% and 90% points. Its count includes its share of the bonds, so a formally empty shell has one too.", "Energies are from the Fermi level, and states are counted down to −12 eV, or −17 for La 5d. A shell may have gaps between its marks, so its centre is a mean and needn't be a level. Weight in a distant band can pull a mark far out, and the centre too.", "Densities of states are of both spins, and are converged to about 5%, except beside narrow peaks and in dips. Those at the Fermi level are averaged over about 0.1 eV, so beside a steep edge they take in its tail.", "The rest of the states lies in shells that aren't named, such as most elements' outer s, or in no orbital, as between the atoms. Most metals' empty p shells aren't projected on, so their neighbours' counts and shares take in part of that weight.", "The d shell of La is wide enough to take in part of the neighbours' states, so its weight in the filled states and at the Fermi level can be too high.", "The f shell of La is empty in the free atom, so its count is mixed in from other states, and its weight in the filled states and at the Fermi level depends much on the projection."], "values": {"filled_shells": {"La 5d": {"electrons_per_atom": 2.5, "centre_eV": -1.74, "lower_mark_eV": -3.3, "upper_mark_eV": -0.3}, "La 4f": {"electrons_per_atom": 0.2, "centre_eV": -1.25, "lower_mark_eV": -2.5, "upper_mark_eV": -0.2}, "Ni 3d": {"electrons_per_atom": 8.8, "centre_eV": -1.75, "lower_mark_eV": -2.2, "upper_mark_eV": -1.0}}, "states_at_the_fermi_level_per_eV_per_atom": 0.74, "mean_states_per_eV_per_atom_in_ranges_from_the_fermi_level": {"−1.5 to 0 eV": 0.81, "−0.3 to 0 eV": 0.85, "0 to 0.3 eV": 0.88, "0 to 1.5 eV": 1.16}, "shares_at_the_fermi_level_percent": {"La 5d": 58, "Ni 3d": 15, "La 4f": 7, "the rest": 21}, "states_at_the_fermi_level_per_eV_per_atom_of_its_element": {"La 5d": 0.86, "La 4f": 0.099, "Ni 3d": 0.43}}, "structure": {"cell": {"a": 3.619, "c": 8.197}, "sites": [["La", "2g", 0, 0, 0.3004], ["Mg", "1c", 0.5, 0.5, 0], ["Ni", "1d", 0.5, 0.5, 0.5]], "relaxed_in": "r²SCAN", "starting_structure": "a calculated one from the Alexandria database"}, "ground_state": {"method": "r²SCAN", "program": "our DFT code", "energy_above_hull_meV_per_atom": 63, "magnetic_order": "none"}, "notes_on_the_results": {"notes": ["Within 1.5 eV of the Fermi level the density of states, per eV and atom and averaged over about 0.1 eV, is highest (1.86) at +1.45 eV. Within 1.5 eV of the Fermi level it is lowest (0.44) at −1.20 eV."]}, "run_times": {"this_property": ["Our DFT code, r²SCAN single point with density of states (4 atoms, 500 k-points, 2,592-point k-mesh for the density of states): 44 s on 4 vCPUs (Intel Xeon)."]}}